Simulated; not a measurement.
{"formula": "Hf2MnCu", "space_group": "Fm-3m", "property": "optical response and colour of a metal", "method": {"name": "r²SCAN", "program": "dft", "known_error": "In our tests on 21 metals, its reflectance near 633 nm missed the measured one by 4 percentage points in the median, but by 19 to 28 in copper, TiN and AuAl₂, and in an earlier test by 38 in VN."}, "notes": ["The spectrum is that of independent particles, without local fields or spin–orbit coupling. The free electrons' damping isn't calculated, but taken as 0.1 eV. The transitions between bands are smeared by 0.1 eV, and their lifetimes, which would smooth peaks and dips, are left out.", "A reflectance is a flat surface's at normal incidence, and the colour is that of its mirror reflection in daylight. They and ε are means over polarisations. The film is free-standing and has that mean ε, and the sunlight is AM1.5G. The sphere is far smaller than the wavelength, and a value for a range is a mean over photon energy. The dip is the lowest clear local minimum from 390 to 750 nm, and its place is only rough.", "r²SCAN puts the filled d bands of Cu too high, so any transitions from them begin too low, in a true metal by some tenths of an eV.", "The lowest plasmon is taken as the first energy at which ε₁ rises through zero with an ε₂ under 2, or under 5 if that zero is sharp. The strongest peak of energy loss can lie far higher. Over 8 eV ε₁ often grazes zero, so the plasmon can be many eV wide, and another zero could have counted. Its energy hasn't been tested against measurement."], "values": {"unscreened_plasma_energy_of_free_electrons_eV": 4.36, "lowest_plasmon_eV": 15.94, "interband_onset_eV": null, "reflectance_percent": {"450 nm": 44, "550 nm": 53, "633 nm": 57, "650 nm": 57}, "permittivity_at_633_nm": {"ε1": -2.0, "ε2": 23}, "dip_in_reflectance": {"wavelength_nm": 440, "reflectance_percent": 43}, "interband_ε2": {"0.5 eV": 45, "0.75 eV": 39, "1 eV": 30, "1.25 eV": 33, "1.5 eV": 25, "2 eV": 22, "3 eV": 16, "5 eV": 9.0}, "plasmonic_quality_−ε1/ε2_at_633_nm": 0.09, "colour_CIELAB": {"L*": 78, "a*": 0, "b*": 9, "C*": 9}, "sunlight_absorbed_by_an_opaque_piece_percent": 43, "daylight_through_a_10_nm_film_percent": 25, "absorption_of_a_small_sphere_in_water_um2_per_um3": {"400 to 700 nm": 15, "700 to 1350 nm": 4.8}, "mean_interband_ε2_from_800_to_2500_nm": 34}, "structure": {"cell": {"a": 6.356}, "sites": [["Hf", "8c", 0.25, 0.25, 0.25], ["Mn", "4a", 0, 0, 0], ["Cu", "4b", 0.5, 0.5, 0.5]], "relaxed_in": "r²SCAN", "starting_structure": "a calculated one from the Alexandria database"}, "ground_state": {"method": "r²SCAN", "program": "dft", "energy_above_hull_meV_per_atom": 128, "magnetic_order": "none"}, "notes_on_the_results": {"notes": ["The mean ε₁ first rises through zero at 1.00 eV, but with an ε₂ of 32 that is too damped to count as a plasmon. The lowest zero that is sharp, or has little loss, is the plasmon at 15.94 eV.", "Up to 8 eV, the mean ε₂ of the transitions between bands has a local peak of 18 at 3.7 eV. It is already over 1 at 0.3 eV, the lowest energy that is looked at, so no onset is given. A clear window, in which it stays under 1 just above the plasmon, is looked for only where the plasmon lies under 5 eV.", "Between 0.5 and 5 eV, a small sphere of it in water absorbs with its most prominent peak at 3.28 eV, where its cross-section for each volume is 24 μm² per μm³ and ε is 1.4 + 13i. By 5 eV that cross-section has risen further, to 59. The sphere's plasmon needs ε₁ near −3.5 and a small ε₂."]}, "run_times": {"this_property": ["r²SCAN single point with independent-particle optics (4 atoms, 1,024 k-points, 79 bands, k·p interpolation between the k-points): 57 s on 4 vCPUs (Intel Xeon)."]}}